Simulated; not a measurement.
{"formula": "Sc3AgGa", "space_group": "Cmcm", "property": "a calculation that gave no result", "of": {"calculation": "magnetocrystalline anisotropy", "settings": {"functional": "r2SCAN", "self-consistent": false}}, "method": {"name": "magnetocrystalline anisotropy, for the crystal as relaxed in r²SCAN", "program": "dft"}, "notes": ["The remaining notes are on the crystal's structure and ground state.", "r²SCAN can give a metal moments that are too large, or that the real one lacks, and can choose the wrong order."], "caution": "The crystal's structure or ground state is in some doubt; see the notes after the results.", "structure": {"cell": {"a": 4.803, "b": 17.84, "c": 4.804}, "sites": [["Sc", "4c", 0, 0.0601, 0.25], ["Sc", "4c", 0, 0.2495, 0.25], ["Sc", "4c", 0, 0.4383, 0.25], ["Ag", "4c", 0, 0.6524, 0.25], ["Ga", "4c", 0, 0.8457, 0.25]], "relaxed_in": "r²SCAN", "starting_structure": "a calculated one from the Alexandria database"}, "ground_state": {"method": "r²SCAN", "program": "dft", "energy_above_hull_meV_per_atom": 48, "magnetic_order": "ferromagnetic", "kind_of_order_is_decided_in_this_method": false}, "notes_on_the_results": {"notes": ["The anisotropy is not settled, since the spins' response to spin–orbit coupling could not be solved.", "The remaining notes are on the crystal's structure and ground state.", "The magnetic order is undecided, since the lowest states are too close to rank with confidence."]}, "run_times": {"this_calculation": ["r²SCAN single point with force-theorem magnetic anisotropy, stopped by an error (10 atoms, 288 k-points, spin-polarised): 40 s on 16 vCPUs (AMD EPYC)."]}}